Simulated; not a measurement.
{"formula": "MgSnP2O7", "space_group": "P-1", "property": "electric field gradients and quadrupole couplings", "method": {"name": "r²SCAN", "program": "dft", "known_error": "In our tests on 74 crystals, 83 quadrupole couplings of various elements lay typically 10% from the measured ones, and within 25% four times in five, though small ones can be far off."}, "notes": ["The gradients are for atoms at rest. Vzz is the tensor's principal value of largest size. A coupling is the size of eQVzz/h, for the isotope's tabulated quadrupole moment Q (Stone, IAEA, INDC(NDS)-0833, 2021). A site's number counts its element's sites in the structure's order.", "Spin–orbit coupling is left out, which can move the gradients at and beside Sn. In our tests it moved some heavy elements' by next to nothing, and Bi's in Bi₂Se₃ by over half.", "The remaining notes are on the crystal's structure and ground state.", "The gap in r²SCAN is typically 20 to 30% too narrow, by our tests."], "caution": "Some of these results are doubtful; see the notes after them.", "structure": {"cell": {"a": 6.602, "b": 6.859, "c": 7.032, "alpha": 76.25, "beta": 64.01, "gamma": 82.27}, "sites": [["Mg", "2i", 0.1799, 0.1733, 0.3979], ["Sn", "2i", 0.383, 0.2878, 0.7761], ["P", "2i", 0.1521, 0.6463, 0.1912], ["P", "2i", 0.2842, 0.8139, 0.7167], ["O", "2i", 0.0876, 0.3315, 0.6399], ["O", "2i", 0.1106, 0.9188, 0.6328], ["O", "2i", 0.1333, 0.7136, 0.9604], ["O", "2i", 0.2467, 0.4332, 0.1937], ["O", "2i", 0.2978, 0.7959, 0.1969], ["O", "2i", 0.4148, 0.6494, 0.5914], ["O", "2i", 0.4548, 0.9454, 0.7155]], "relaxed_in": "r²SCAN", "starting_structure": "a calculated one from the Materials Project"}, "values": {"sites": {"Mg": {"Vzz_1e21_V_per_m2": -2.91, "asymmetry": 0.27, "Vzz_axis": "towards a neighbouring O", "isotope": "25Mg", "quadrupole_coupling_size_MHz": 14.0, "highest_NQR_line_MHz": 4.15}, "Sn": {"Vzz_1e21_V_per_m2": 12.8, "asymmetry": 0.95}, "P1": {"Vzz_1e21_V_per_m2": 6.64, "asymmetry": 0.23}, "P2": {"Vzz_1e21_V_per_m2": 4.55, "asymmetry": 0.32}, "O1": {"Vzz_1e21_V_per_m2": 8.79, "asymmetry": 0.43, "isotope": "17O", "quadrupole_coupling_size_MHz": 5.44, "highest_NQR_line_MHz": 1.58}, "O2": {"Vzz_1e21_V_per_m2": 9.79, "asymmetry": 0.45, "isotope": "17O", "quadrupole_coupling_size_MHz": 6.06, "highest_NQR_line_MHz": 1.75}, "O3": {"Vzz_1e21_V_per_m2": 13.9, "asymmetry": 0.27, "isotope": "17O", "quadrupole_coupling_size_MHz": 8.57, "highest_NQR_line_MHz": 2.54}, "O4": {"Vzz_1e21_V_per_m2": 9.27, "asymmetry": 0.11, "isotope": "17O", "quadrupole_coupling_size_MHz": 5.74, "highest_NQR_line_MHz": 1.72}, "O5": {"Vzz_1e21_V_per_m2": 8.38, "asymmetry": 0.43, "isotope": "17O", "quadrupole_coupling_size_MHz": 5.19, "highest_NQR_line_MHz": 1.51}, "O6": {"Vzz_1e21_V_per_m2": 8.16, "asymmetry": 0.95, "isotope": "17O", "quadrupole_coupling_size_MHz": 5.05, "highest_NQR_line_MHz": 1.35}, "O7": {"Vzz_1e21_V_per_m2": 8.92, "asymmetry": 0.65, "isotope": "17O", "quadrupole_coupling_size_MHz": 5.52, "highest_NQR_line_MHz": 1.55}}}, "ground_state": {"method": "r²SCAN", "program": "dft", "energy_above_hull_meV_per_atom": 67, "magnetic_order": "none"}, "notes_on_the_results": {"notes": ["Where the asymmetry is near 1, Vzz's sign and axis say little.", "The remaining notes are on the crystal's structure and ground state.", "Another structure of this formula, one from the Materials Project in space group P2_1/c, lies 30 meV per atom below the crystal."]}, "run_times": {"this_property": ["r²SCAN single point with electric field gradients (22 atoms, 150 k-points): 11 s on 16 vCPUs (AMD EPYC)."]}}